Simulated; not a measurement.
{"material": "amorphous SiO₂/largely crystalline HfO₂ with an oxide layer of Ce", "family": "dipole layers between amorphous silica and largely crystalline hafnia", "design": {"dopant": "Ce", "codopant": null, "share": 50}, "added_cations_1e14_per_cm2": {"Ce": 7.26}, "method": "Learned potentials made this structure. NEP89 quenched the two films, and PET-MAD relaxed them, and then, with every mass set to 25 u, melted the middle of the stack at 5000 K, held it at 3200 K for 4.5 ps, cooled it to 1400 K in 9 ps and then to 100 K, and relaxed it. r²SCAN at 500 eV (PAW, Γ point, dipole correction) then relaxed it for up to 12 steps, towards 0.12 eV/Å. Atoms tagged 0 stayed where the potentials put them, and those tagged 2 moved as one body. The undoped stacks' and crystalline oxides' values were calculated beforehand in the DFT code, with the same PAW files. A threshold shift is the vacuum step of a blank, which is the same stack with a layer of HfO₂, less this stack's.", "check_against_measurements": "This method missed its check: for six elements, differences between mean shifts were 0.32 V off, where 0.25 was allowed and predicting no change gives 0.44. That supports a large change's direction, and not its size. The other quantities are unchecked. No measured shift was compared for Ce.", "limits": "There is no silicon channel, gate metal or fixed charge, and the layer was put at the interface by hand. The potentials have no explicit long-range electrostatics. PET-MAD's energies favour large dipoles more than r²SCAN's do, so it probably exaggerates differences between layers. The slab's free faces can set its gap. The melt's height is fixed by an assumed volume for each oxide, which the added thickness mostly repeats.", "note": "This is one small glass. Its step scatters from glass to glass by 0.6 to 1.2 V, depending on the layer, so only the mean of many is a prediction. A state's shares are as the DFT code divides it among the atoms, and another division would give other shares.", "zero_of_the_shifts": "The blank only adds HfO₂ to HfO₂, which should shift nothing, yet its vacuum step lies 0.26 ± 0.05 V from that of the stack with no layer, for an unknown cause. So the zero of these shifts is unsure by about that much, and those from the blank were mostly more negative than the measured ones.", "threshold_shift_of_all_cells_V": {"mean": -0.481, "standard_error": 0.057, "cells": 124, "mean_from_the_stack_with_no_layer": -0.22}, "r2SCAN": {"vacuum_step_hafnia_less_silica_eV": -1.208, "slab_gap_eV": 0.95, "highest_filled_state_shares": {"O": 0.95, "Si": 0.0, "Hf": 0.04, "Ce": 0.0}, "lowest_empty_state_shares": {"O": 0.04, "Si": 0.0, "Hf": 0.0, "Ce": 0.96}, "threshold_shift_V": -0.22, "largest_force_left_eV_per_angstrom": 0.071, "dopants": {"Ce": {"effective_coordination_number": 4.93, "oxygen_bond_angstrom": 2.223, "share_of_its_oxygens_on_Si": 0.58, "share_of_its_oxygens_on_Hf": 0.39}}, "Si_O_Si_bridges": 38, "oxygens_on_one_Si": 21, "O_O_bonds": 0}, "structure_from_the_learned_potentials": {"cell_angstrom": [10.5, 10.5, 29.0], "elements": "O Si Si Si O O O Si O O O Si Si O Si O Si Si Si O Si O O Si O O O Si Si O O O O O Si O O Si O O Si O O O O Si O O Si O O O O Si O Si O O O Si Si O O Si O O O O O O O O O O O O O O O Hf O O O Hf O O O Hf O O Hf O Hf O O O O Hf O O O Hf O O Hf O O Hf Hf Hf O O O Hf O Hf O O O O O Hf Hf Hf Hf O O O Hf Hf O O Hf O O O Hf Hf Hf O Hf O O O O O Ce Ce O O O Ce Ce O O O Ce O O O Ce Ce O O O O O Ce", "tags": "001111000001101110010001101001100011101001111100110101001111100011011110122121111112121212212111211222211221211221212212121221111222122211212221111111111111111111111111", "positions_angstrom": [[3.377, 3.662, 5.705], [4.443, 4.417, 6.689], [7.264, 6.698, 8.837], [6.632, 8.133, 16.981], [3.19, 9.184, 13.734], [9.775, 8.88, 11.377], [4.053, 10.207, 8.153], [3.452, 9.07, 7.151], [10.32, 10.194, 5.518], [0.429, 7.787, 6.802], [9.6, 4.135, 7.016], [6.232, 10.302, 11.627], [3.682, 0.106, 9.701], [0.727, 4.237, 5.061], [2.837, 0.215, 14.062], [5.602, 2.785, 9.909], [0.005, 0.285, 14.564], [1.226, 7.245, 8.15], [0.24, 4.218, 8.135], [3.296, 1.678, 9.54], [5.361, 7.169, 6.633], [0.87, 9.965, 7.973], [9.397, 2.346, 5.028], [8.716, 9.034, 10.157], [0.29, 1.49, 9.952], [4.699, 8.564, 6.246], [8.214, 2.359, 10.111], [9.644, 3.925, 5.429], [10.428, 0.563, 8.648], [4.332, 6.572, 14.395], [9.142, 10.228, 9.143], [4.219, 6.012, 6.566], [7.773, 5.666, 7.661], [6.551, 6.678, 5.641], [9.699, 2.862, 13.639], [3.197, 6.735, 18.228], [10.233, 3.951, 9.626], [0.819, 9.331, 6.473], [8.778, 3.872, 14.47], [2.749, 7.837, 7.988], [1.814, 3.294, 5.908], [6.852, 4.577, 18.465], [9.331, 1.286, 13.902], [2.43, 6.732, 12.388], [6.994, 3.992, 11.752], [3.696, 5.937, 13.03], [6.019, 4.172, 6.296], [0.948, 5.666, 8.246], [6.825, 2.637, 10.931], [8.447, 7.74, 9.192], [9.992, 1.498, 7.395], [9.819, 9.33, 14.573], [1.41, 1.772, 5.497], [4.053, 3.118, 9.566], [2.364, 9.515, 6.022], [7.235, 5.285, 6.151], [6.145, 9.68, 13.101], [3.194, 3.869, 10.715], [0.856, 7.694, 9.663], [9.743, 2.658, 10.436], [6.473, 5.547, 11.751], [4.112, 3.984, 8.213], [5.928, 7.349, 8.161], [10.37, 1.303, 5.814], [6.863, 6.031, 10.248], [0.66, 3.24, 14.288], [1.483, 3.366, 7.506], [7.287, 9.459, 10.76], [2.44, 9.873, 10.422], [6.688, 1.36, 11.907], [7.172, 6.206, 13.048], [8.346, 4.826, 5.035], [10.032, 2.98, 12.015], [3.34, 5.37, 22.155], [10.339, 0.12, 22.152], [6.768, 1.509, 18.459], [6.839, 7.898, 21.965], [4.964, 3.97, 19.91], [8.246, 0.328, 16.483], [1.576, 5.49, 18.595], [5.17, 6.755, 20.063], [10.242, 1.382, 18.378], [4.87, 5.75, 11.911], [10.34, 3.896, 23.541], [1.606, 1.54, 20.296], [8.588, 2.603, 23.912], [8.567, 1.509, 20.307], [1.589, 1.233, 22.434], [3.504, 1.512, 18.208], [5.089, 7.855, 23.92], [3.34, 3.895, 23.537], [8.57, 9.328, 20.035], [5.091, 1.232, 22.435], [6.664, 9.39, 18.176], [3.122, 4.196, 18.14], [5.631, 9.169, 15.98], [3.338, 2.644, 21.951], [8.539, 0.296, 18.514], [5.016, 1.498, 20.341], [1.593, 5.043, 23.971], [3.339, 0.117, 22.149], [8.589, 6.488, 22.452], [1.589, 2.602, 23.905], [0.506, 0.862, 15.963], [8.621, 5.489, 18.637], [8.59, 10.299, 23.968], [10.34, 5.372, 22.159], [6.858, 8.137, 19.924], [10.338, 9.152, 23.547], [3.354, 8.126, 19.748], [8.791, 5.564, 16.454], [5.09, 2.602, 23.907], [10.332, 2.648, 21.954], [10.297, 4.328, 15.995], [5.09, 5.042, 23.97], [10.336, 8.221, 19.842], [10.33, 7.899, 21.966], [8.587, 7.856, 23.927], [8.697, 3.987, 20.016], [6.838, 2.646, 21.952], [10.367, 6.756, 18.416], [8.589, 1.236, 22.437], [6.822, 2.984, 19.851], [5.092, 6.484, 22.448], [6.841, 3.895, 23.54], [1.586, 9.233, 19.657], [5.076, 9.316, 20.16], [1.496, 4.063, 20.035], [5.08, 0.269, 18.721], [3.34, 9.151, 23.544], [6.842, 5.371, 22.157], [1.591, 10.298, 23.965], [10.372, 2.742, 19.848], [5.088, 10.298, 23.966], [1.587, 7.856, 23.919], [8.591, 5.044, 23.972], [4.873, 5.322, 18.305], [3.231, 2.821, 19.789], [6.84, 9.15, 23.546], [10.015, 9.281, 17.968], [1.59, 6.485, 22.448], [6.84, 0.118, 22.152], [3.337, 7.896, 21.963], [7.507, 7.217, 18.196], [3.136, 4.428, 13.494], [3.515, 1.529, 13.326], [1.612, 0.107, 17.692], [3.699, 8.235, 15.779], [5.219, 4.366, 16.505], [5.788, 3.861, 14.122], [1.007, 5.801, 16.177], [2.204, 2.99, 12.341], [7.323, 10.29, 14.806], [3.124, 0.455, 15.639], [7.803, 8.058, 15.822], [1.622, 6.753, 20.295], [6.67, 5.405, 15.002], [4.915, 10.382, 10.706], [5.932, 1.419, 15.415], [3.659, 9.358, 18.03], [10.079, 7.812, 16.274], [1.384, 8.435, 11.552], [1.571, 8.658, 16.326], [8.573, 6.728, 20.352], [5.492, 6.922, 16.908], [1.26, 0.361, 13.488], [10.383, 4.096, 18.013], [4.482, 2.697, 15.373]]}, "structure_after_r2SCAN": {"cell_angstrom": [10.5, 10.5, 29.0], "elements": "O Si Si Si O O O Si O O O Si Si O Si O Si Si Si O Si O O Si O O O Si Si O O O O O Si O O Si O O Si O O O O Si O O Si O O O O Si O Si O O O Si Si O O Si O O O O O O O O O O O O O O O Hf O O O Hf O O O Hf O O Hf O Hf O O O O Hf O O O Hf O O Hf O O Hf Hf Hf O O O Hf O Hf O O O O O Hf Hf Hf Hf O O O Hf Hf O O Hf O O O Hf Hf Hf O Hf O O O O O Ce Ce O O O Ce Ce O O O Ce O O O Ce Ce O O O O O Ce", "tags": "001111000001101110010001101001100011101001111100110101001111100011011110122121111112121212212111211222211221211221212212121221111222122211212221111111111111111111111111", "positions_angstrom": [[3.377, 3.662, 5.705], [4.443, 4.417, 6.689], [7.258, 6.692, 8.828], [6.557, 8.156, 16.773], [2.951, 9.107, 13.434], [9.732, 8.854, 11.371], [4.053, 10.207, 8.153], [3.452, 9.07, 7.151], [10.32, 10.194, 5.518], [0.429, 7.787, 6.802], [9.6, 4.135, 7.016], [6.18, 10.292, 11.553], [3.623, 0.122, 9.673], [0.727, 4.237, 5.061], [2.757, 0.156, 13.806], [5.49, 2.813, 10.008], [-0.052, 0.304, 14.393], [1.226, 7.245, 8.15], [0.24, 4.218, 8.135], [3.222, 1.695, 9.513], [5.361, 7.169, 6.633], [0.87, 9.965, 7.973], [9.397, 2.346, 5.028], [8.697, 9.026, 10.143], [0.251, 1.519, 9.943], [4.699, 8.564, 6.246], [8.125, 2.351, 10.003], [9.644, 3.925, 5.429], [10.428, 0.563, 8.648], [4.219, 6.493, 14.272], [9.146, 10.228, 9.152], [4.219, 6.012, 6.566], [7.773, 5.666, 7.661], [6.551, 6.678, 5.641], [9.581, 2.863, 13.532], [3.11, 6.77, 18.008], [10.181, 3.963, 9.605], [0.819, 9.331, 6.473], [8.648, 3.842, 14.372], [2.749, 7.837, 7.988], [1.814, 3.294, 5.908], [6.767, 4.621, 18.245], [9.248, 1.277, 13.763], [2.343, 6.558, 12.281], [7.043, 3.971, 11.726], [3.62, 5.799, 12.924], [6.019, 4.172, 6.296], [0.948, 5.666, 8.246], [6.789, 2.623, 10.914], [8.438, 7.732, 9.183], [9.992, 1.498, 7.395], [9.855, 9.314, 14.374], [1.41, 1.772, 5.497], [3.976, 3.131, 9.554], [2.364, 9.515, 6.022], [7.235, 5.285, 6.151], [5.968, 9.657, 13.004], [3.022, 3.882, 10.64], [0.82, 7.71, 9.639], [9.645, 2.66, 10.355], [6.443, 5.501, 11.705], [4.112, 3.984, 8.213], [5.928, 7.349, 8.161], [10.37, 1.303, 5.814], [6.838, 6.006, 10.221], [0.553, 3.26, 14.152], [1.483, 3.366, 7.506], [7.253, 9.448, 10.722], [2.391, 9.903, 10.402], [6.705, 1.329, 11.882], [7.087, 6.212, 13.0], [8.346, 4.826, 5.035], [9.909, 2.99, 11.928], [3.253, 5.402, 21.929], [10.252, 0.151, 21.926], [6.694, 1.554, 18.239], [6.752, 7.93, 21.739], [4.88, 4.001, 19.704], [8.252, 0.374, 16.271], [1.488, 5.527, 18.406], [5.083, 6.794, 19.838], [10.168, 1.413, 18.17], [4.823, 5.603, 11.833], [10.253, 3.928, 23.315], [1.534, 1.558, 20.041], [8.501, 2.634, 23.686], [8.477, 1.555, 20.078], [1.502, 1.265, 22.209], [3.424, 1.554, 17.938], [5.001, 7.887, 23.694], [3.253, 3.927, 23.312], [8.475, 9.374, 19.832], [5.004, 1.264, 22.209], [6.582, 9.434, 17.938], [3.02, 4.227, 17.95], [5.519, 9.147, 15.78], [3.251, 2.676, 21.725], [8.462, 0.338, 18.301], [4.914, 1.527, 20.098], [1.506, 5.075, 23.746], [3.252, 0.149, 21.923], [8.502, 6.52, 22.226], [1.502, 2.634, 23.68], [0.492, 0.878, 15.775], [8.529, 5.53, 18.444], [8.503, 10.331, 23.743], [10.253, 5.404, 21.933], [6.775, 8.192, 19.708], [10.251, 9.184, 23.321], [3.291, 8.157, 19.539], [8.696, 5.614, 16.261], [5.002, 2.633, 23.681], [10.245, 2.68, 21.728], [10.196, 4.378, 15.832], [5.003, 5.074, 23.744], [10.237, 8.248, 19.641], [10.243, 7.931, 21.74], [8.5, 7.888, 23.701], [8.608, 4.029, 19.816], [6.751, 2.678, 21.726], [10.281, 6.788, 18.214], [8.502, 1.267, 22.211], [6.747, 3.022, 19.636], [5.004, 6.516, 22.222], [6.754, 3.926, 23.314], [1.506, 9.254, 19.448], [5.004, 9.364, 19.929], [1.404, 4.095, 19.84], [5.003, 0.319, 18.47], [3.252, 9.183, 23.318], [6.754, 5.403, 21.931], [1.504, 10.33, 23.74], [10.283, 2.781, 19.636], [5.001, 10.329, 23.741], [1.5, 7.888, 23.693], [8.504, 5.076, 23.747], [4.773, 5.346, 18.128], [3.144, 2.845, 19.571], [6.752, 9.182, 23.32], [9.928, 9.308, 17.785], [1.502, 6.517, 22.223], [6.753, 0.149, 21.926], [3.25, 7.927, 21.738], [7.461, 7.28, 17.979], [3.073, 4.277, 13.393], [3.463, 1.458, 13.077], [1.534, 0.121, 17.546], [3.588, 8.228, 15.63], [5.085, 4.365, 16.344], [5.698, 3.791, 14.011], [0.912, 5.842, 15.97], [2.067, 2.897, 12.203], [7.205, 10.339, 14.641], [3.096, 0.316, 15.374], [7.724, 8.115, 15.61], [1.543, 6.788, 20.075], [6.55, 5.38, 14.924], [4.892, 10.441, 10.626], [5.782, 1.357, 15.412], [3.582, 9.387, 17.825], [9.974, 7.853, 16.101], [1.355, 8.389, 11.538], [1.494, 8.651, 16.203], [8.487, 6.772, 20.132], [5.432, 6.927, 16.732], [1.181, 0.473, 13.288], [10.291, 4.134, 17.826], [4.348, 2.666, 15.229]]}, "run_times": ["melt and quench of 2 cells with the learned potential PET-MAD, 64 runs (168 atoms): 2,114 to 5,692 s each on 4 vCPUs (AMD EPYC, Intel Xeon).", "r²SCAN relaxation, 128 runs (168 atoms): 595 to 18,327 s each on 16 vCPUs (AMD EPYC, Intel Xeon).", "HSE06 single point, 4 runs (168 atoms): 548 to 1,435 s each on 16 vCPUs (AMD EPYC, Intel Xeon)."]}